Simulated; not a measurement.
{"series": "A free film of a compound in the phase monoclinic (P2₁/c) with (111) faces, 3 layers of cations thick, with its lattice free, bare", "what_changes": "the compound", "about": "These values are gathered from the members' own records, and the series may have further members that aren't given here. A pair of members is compared in the methods that have both. The methods disagree on it if two put it in opposite orders, each by more than any stated margin, and it's otherwise too close to tell if one is within that margin. Signs are counted likewise. A percentage is null where the mean size is within the margin. Agreement between methods doesn't show that they're right.", "quantities": [{"quantity": "the mean surface energy of its two faces, in J/m²", "methods_and_checks": ["Single points, in VASP unless another code is named, on r²SCAN+rVV10 structures that the learned potential PET-MAD searched, at 0 K with static nuclei. One-shot HSE06 is HSE06's energy and levels on r²SCAN+rVV10's orbitals, without self-consistency. r²SCAN+rVV10's bare surface energies, as means over Wulff shapes, against 17 measured on oxides, nearly all by calorimetry on powders: 28% off on average (our mark is 25%), and 7 are too large in size; the changes between them are 79% off (mark 50%), and 37 of 49 go the right way. This missed our marks. The measurements disagree too: monoclinic ZrO2 has 3.45 J/m² by its heat of solution (Radha et al., 2009), and 1.93 by that of adsorbing water (Drazin and Castro, 2015). r²SCAN+rVV10's shifts of the outer atoms, against 18 from diffraction on TiO2, Al2O3, MgO and ZnO: 64% off on average (our mark is 40%), and 12 are too large in size; 16 of 18 have the right sign. This missed our marks. A search with twice the effort, from another seed, found a lower form, by over 0.02 J/m², in 0 of 40 bare films that keep their phase. The largest gain was 0.00 J/m², or 0% of their mean surface energy. The records give the forms so found, but a film with no such start may have missed as much."], "members": [{"member": "HfO2", "r²SCAN+rVV10": 1.597, "r²SCAN": 1.378, "PBEsol": 1.288, "LDA": 1.48, "one-shot HSE06": 1.234, "HSE06": 1.23}, {"member": "ZrO2", "r²SCAN+rVV10": 1.438, "r²SCAN": 1.238, "PBEsol": 1.162, "LDA": 1.35, "one-shot HSE06": 1.122, "HSE06": 1.122}, {"member": "Hf0.5Zr0.5O2", "r²SCAN+rVV10": 1.515, "r²SCAN": 1.305, "PBEsol": 1.223, "LDA": 1.414, "one-shot HSE06": 1.175, "HSE06": 1.173}], "agreement": {"margin": 0.02, "all methods": {"on_each_member's_sign": {"agree": 3, "disagree": 0}, "on_each_pair's_order": {"agree": 3, "disagree": 0}}, "r²SCAN against r²SCAN+rVV10": {"on_each_member's_sign": {"agree": 3, "disagree": 0}, "on_each_pair's_order": {"agree": 3, "disagree": 0}, "mean_difference": -0.21, "mean_absolute_difference_as_percent_of_the_mean_size": 13.8, "mean_absolute_difference_in_changes_between_members_as_percent_of_their_mean_size": 11.9}, "PBEsol against r²SCAN+rVV10": {"on_each_member's_sign": {"agree": 3, "disagree": 0}, "on_each_pair's_order": {"agree": 3, "disagree": 0}, "mean_difference": -0.292, "mean_absolute_difference_as_percent_of_the_mean_size": 19.3, "mean_absolute_difference_in_changes_between_members_as_percent_of_their_mean_size": 20.8}, "LDA against r²SCAN+rVV10": {"on_each_member's_sign": {"agree": 3, "disagree": 0}, "on_each_pair's_order": {"agree": 3, "disagree": 0}, "mean_difference": -0.102, "mean_absolute_difference_as_percent_of_the_mean_size": 6.7, "mean_absolute_difference_in_changes_between_members_as_percent_of_their_mean_size": 18.2}, "one-shot HSE06 against r²SCAN+rVV10": {"on_each_member's_sign": {"agree": 3, "disagree": 0}, "on_each_pair's_order": {"agree": 3, "disagree": 0}, "mean_difference": -0.34, "mean_absolute_difference_as_percent_of_the_mean_size": 22.4, "mean_absolute_difference_in_changes_between_members_as_percent_of_their_mean_size": 29.6}, "HSE06 against r²SCAN+rVV10": {"on_each_member's_sign": {"agree": 3, "disagree": 0}, "on_each_pair's_order": {"agree": 3, "disagree": 0}, "mean_difference": -0.342, "mean_absolute_difference_as_percent_of_the_mean_size": 22.5, "mean_absolute_difference_in_changes_between_members_as_percent_of_their_mean_size": 32.1}}}, {"quantity": "the film's energy over the compound's usual crystal, in meV per cation", "methods_and_checks": ["Single points, in VASP unless another code is named, on r²SCAN+rVV10 structures that the learned potential PET-MAD searched, at 0 K with static nuclei. One-shot HSE06 is HSE06's energy and levels on r²SCAN+rVV10's orbitals, without self-consistency. r²SCAN+rVV10's bare surface energies, as means over Wulff shapes, against 17 measured on oxides, nearly all by calorimetry on powders: 28% off on average (our mark is 25%), and 7 are too large in size; the changes between them are 79% off (mark 50%), and 37 of 49 go the right way. This missed our marks. The measurements disagree too: monoclinic ZrO2 has 3.45 J/m² by its heat of solution (Radha et al., 2009), and 1.93 by that of adsorbing water (Drazin and Castro, 2015). r²SCAN+rVV10's shifts of the outer atoms, against 18 from diffraction on TiO2, Al2O3, MgO and ZnO: 64% off on average (our mark is 40%), and 12 are too large in size; 16 of 18 have the right sign. This missed our marks. A search with twice the effort, from another seed, found a lower form, by over 0.02 J/m², in 0 of 40 bare films that keep their phase. The largest gain was 0.00 J/m², or 0% of their mean surface energy. The records give the forms so found, but a film with no such start may have missed as much."], "members": [{"member": "HfO2", "r²SCAN+rVV10": 807.4, "r²SCAN": 696.5, "PBEsol": 651.2, "LDA": 748.3, "one-shot HSE06": 623.6, "HSE06": 621.7}, {"member": "ZrO2", "r²SCAN+rVV10": 739.0, "r²SCAN": 636.6, "PBEsol": 597.4, "LDA": 694.0, "one-shot HSE06": 576.5, "HSE06": 576.6}, {"member": "Hf0.5Zr0.5O2", "r²SCAN+rVV10": 771.9, "r²SCAN": 665.1, "PBEsol": 623.2, "LDA": 720.4, "one-shot HSE06": 598.7, "HSE06": 597.8}], "agreement": {"margin": 5.0, "all methods": {"on_each_member's_sign": {"agree": 3, "disagree": 0}, "on_each_pair's_order": {"agree": 3, "disagree": 0}}, "r²SCAN against r²SCAN+rVV10": {"on_each_member's_sign": {"agree": 3, "disagree": 0}, "on_each_pair's_order": {"agree": 3, "disagree": 0}, "mean_difference": -107.0, "mean_absolute_difference_as_percent_of_the_mean_size": 13.8, "mean_absolute_difference_in_changes_between_members_as_percent_of_their_mean_size": 12.4}, "PBEsol against r²SCAN+rVV10": {"on_each_member's_sign": {"agree": 3, "disagree": 0}, "on_each_pair's_order": {"agree": 3, "disagree": 0}, "mean_difference": -149.0, "mean_absolute_difference_as_percent_of_the_mean_size": 19.3, "mean_absolute_difference_in_changes_between_members_as_percent_of_their_mean_size": 21.3}, "LDA against r²SCAN+rVV10": {"on_each_member's_sign": {"agree": 3, "disagree": 0}, "on_each_pair's_order": {"agree": 3, "disagree": 0}, "mean_difference": -51.9, "mean_absolute_difference_as_percent_of_the_mean_size": 6.7, "mean_absolute_difference_in_changes_between_members_as_percent_of_their_mean_size": 20.6}, "one-shot HSE06 against r²SCAN+rVV10": {"on_each_member's_sign": {"agree": 3, "disagree": 0}, "on_each_pair's_order": {"agree": 3, "disagree": 0}, "mean_difference": -173.0, "mean_absolute_difference_as_percent_of_the_mean_size": 22.4, "mean_absolute_difference_in_changes_between_members_as_percent_of_their_mean_size": 31.1}, "HSE06 against r²SCAN+rVV10": {"on_each_member's_sign": {"agree": 3, "disagree": 0}, "on_each_pair's_order": {"agree": 3, "disagree": 0}, "mean_difference": -174.0, "mean_absolute_difference_as_percent_of_the_mean_size": 22.5, "mean_absolute_difference_in_changes_between_members_as_percent_of_their_mean_size": 34.1}}}, {"quantity": "the film's gap, in eV", "methods_and_checks": ["Single points, in VASP unless another code is named, on r²SCAN+rVV10 structures that the learned potential PET-MAD searched, at 0 K with static nuclei. One-shot HSE06 is HSE06's energy and levels on r²SCAN+rVV10's orbitals, without self-consistency. The crystals' ionisation energies in HSE06, one-shot or self-consistent, against 9 from photoemission on oxides and GaN: 7% off on average (our mark is 10%), and 3 are too large in size; the changes between them are 71% off (mark 50%), and 24 of 27 go the right way. This missed our marks. A search with twice the effort, from another seed, found a lower form, by over 0.02 J/m², in 0 of 40 bare films that keep their phase. The largest gain was 0.00 J/m², or 0% of their mean surface energy. The records give the forms so found, but a film with no such start may have missed as much. One-shot gaps are wider than self-consistent ones by 10% in TiO2, 32% in CeO2, and within 5% of them in our other compounds that had both."], "members": [{"member": "HfO2", "r²SCAN+rVV10": 4.69, "one-shot HSE06": 5.92, "HSE06": 5.8}, {"member": "ZrO2", "r²SCAN+rVV10": 4.36, "one-shot HSE06": 5.58, "HSE06": 5.48}, {"member": "Hf0.5Zr0.5O2", "r²SCAN+rVV10": 4.4, "one-shot HSE06": 5.63, "HSE06": 5.52}], "agreement": {"margin": 0.05, "all methods": {"on_each_member's_sign": {"agree": 3, "disagree": 0}, "on_each_pair's_order": {"agree": 2, "disagree": 0, "too_close_to_tell": 1}}, "one-shot HSE06 against r²SCAN+rVV10": {"on_each_member's_sign": {"agree": 3, "disagree": 0}, "on_each_pair's_order": {"agree": 2, "disagree": 0, "too_close_to_tell": 1}, "mean_difference": 1.23, "mean_absolute_difference_as_percent_of_the_mean_size": 27.4, "mean_absolute_difference_in_changes_between_members_as_percent_of_their_mean_size": 3.0}, "HSE06 against r²SCAN+rVV10": {"on_each_member's_sign": {"agree": 3, "disagree": 0}, "on_each_pair's_order": {"agree": 2, "disagree": 0, "too_close_to_tell": 1}, "mean_difference": 1.12, "mean_absolute_difference_as_percent_of_the_mean_size": 24.9, "mean_absolute_difference_in_changes_between_members_as_percent_of_their_mean_size": 3.0}}}, {"quantity": "the crystal's ionisation energy through the film's faces, as their mean, in eV", "methods_and_checks": ["Single points, in VASP unless another code is named, on r²SCAN+rVV10 structures that the learned potential PET-MAD searched, at 0 K with static nuclei. One-shot HSE06 is HSE06's energy and levels on r²SCAN+rVV10's orbitals, without self-consistency. The crystals' ionisation energies in HSE06, one-shot or self-consistent, against 9 from photoemission on oxides and GaN: 7% off on average (our mark is 10%), and 3 are too large in size; the changes between them are 71% off (mark 50%), and 24 of 27 go the right way. This missed our marks. A search with twice the effort, from another seed, found a lower form, by over 0.02 J/m², in 0 of 40 bare films that keep their phase. The largest gain was 0.00 J/m², or 0% of their mean surface energy. The records give the forms so found, but a film with no such start may have missed as much. One-shot gaps are wider than self-consistent ones by 10% in TiO2, 32% in CeO2, and within 5% of them in our other compounds that had both."], "members": [{"member": "HfO2", "r²SCAN+rVV10": 7.37, "one-shot HSE06": 8.1, "HSE06": 8.07}, {"member": "ZrO2", "r²SCAN+rVV10": 7.24, "one-shot HSE06": 7.97, "HSE06": 7.93}, {"member": "Hf0.5Zr0.5O2", "r²SCAN+rVV10": 7.29, "one-shot HSE06": 8.02, "HSE06": 7.99}], "agreement": {"margin": 0.05, "all methods": {"on_each_member's_sign": {"agree": 3, "disagree": 0}, "on_each_pair's_order": {"agree": 2, "disagree": 0, "too_close_to_tell": 1}}, "one-shot HSE06 against r²SCAN+rVV10": {"on_each_member's_sign": {"agree": 3, "disagree": 0}, "on_each_pair's_order": {"agree": 2, "disagree": 0, "too_close_to_tell": 1}, "mean_difference": 0.73, "mean_absolute_difference_as_percent_of_the_mean_size": 10.0, "mean_absolute_difference_in_changes_between_members_as_percent_of_their_mean_size": 0.0}, "HSE06 against r²SCAN+rVV10": {"on_each_member's_sign": {"agree": 3, "disagree": 0}, "on_each_pair's_order": {"agree": 2, "disagree": 0, "too_close_to_tell": 1}, "mean_difference": 0.697, "mean_absolute_difference_as_percent_of_the_mean_size": 9.5, "mean_absolute_difference_in_changes_between_members_as_percent_of_their_mean_size": 7.7}}}, {"quantity": "the mean strain of the free lattice, in per cent", "methods_and_checks": ["Single points, in VASP unless another code is named, on r²SCAN+rVV10 structures that the learned potential PET-MAD searched, at 0 K with static nuclei. One-shot HSE06 is HSE06's energy and levels on r²SCAN+rVV10's orbitals, without self-consistency. It hasn't been checked against measurements. A search with twice the effort, from another seed, found a lower form, by over 0.02 J/m², in 0 of 40 bare films that keep their phase. The largest gain was 0.00 J/m², or 0% of their mean surface energy. The records give the forms so found, but a film with no such start may have missed as much."], "members": [{"member": "HfO2", "r²SCAN+rVV10": -2.05}, {"member": "ZrO2", "r²SCAN+rVV10": -2.3}, {"member": "Hf0.5Zr0.5O2", "r²SCAN+rVV10": -2.14}]}]}